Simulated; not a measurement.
{"formula": "LiCa2MnH6", "space_group": "Fm-3m", "property": "refractive index and optical absorption", "method": {"name": "r²SCAN by independent particles, moved to HSE06's gap, without excitons, local fields, phonons or spin–orbit coupling", "program": "dft", "known_error": "In our tests on 54 crystals with direct gaps over 1.2 eV, it missed the refractive index measured below the gap by 3% on average, while Abbe numbers were about a quarter too high, and absorption near the edge was often only half the measured."}, "notes": ["The onsets share the error of HSE06's gap. In our tests on eight compounds of Cr, Fe, Co or Ni without moments, HSE06's gap was always wider than the measured one, by 0.5 to 2.3 eV, about as much as it lay above plain r²SCAN's.", "The remaining notes are on the crystal's structure and ground state.", "The gap in r²SCAN is typically 20 to 30% too narrow, by our tests."], "structure": {"cell": {"a": 7.117}, "sites": [["Li", "4a", 0, 0, 0], ["Ca", "8c", 0.25, 0.25, 0.25], ["Mn", "4b", 0.5, 0.5, 0.5], ["H", "24e", 0.2634, 0, 0]], "relaxed_in": "r²SCAN", "starting_structure": "a calculated one from the Open Quantum Materials Database"}, "values": {"refractive_index_at_long_wavelengths": 2.12, "electronic_permittivity": 4.49, "refractive_index_at_589_nm": 2.19, "abbe_number": 21, "onset_of_direct_absorption_at_1_per_μm_eV": 3.84, "onset_above_band_gap_eV": 0.27, "onset_of_direct_absorption_at_10_per_μm_eV": 4.35, "direct_absorption_at_589_nm_per_μm": 0, "efficiency_of_an_ideal_solar_cell_0.5_μm_thick_by_direct_absorption_percent": 0.3}, "ground_state": {"method": "r²SCAN", "program": "dft", "energy_above_hull_meV_per_atom": 0, "magnetic_order": "none"}, "notes_on_the_results": {"notes": ["Every transition is moved up by 1.73 eV, which makes the least direct gap 3.58 eV, as in HSE06. That is also its band gap, to within 0.02 eV.", "The transition across r²SCAN's least direct gap, at X, is forbidden or nearly so: its Kane energy 2|p|²/m is under 0.01 eV. No transition at that point up to 3.0 eV higher has a mean Kane energy of 1 eV.", "Up to 11 eV, the mean ε₂, smoothed by 0.1 eV, has peaks of 2.7 at 4.5 eV, 5.9 at 5.2 eV, 9.9 at 7.7 eV and 9.8 at 8.8 eV."]}, "run_times": {"this_property": ["HSE06 single point with band energies (10 atoms, 5×5×5 k-mesh, bands at 3 k-points): 10 s on 16 vCPUs (Intel Xeon).", "r²SCAN single point with independent-particle optics (10 atoms, 6×6×6 k-mesh, 61 bands, k·p interpolation between the k-points): 19 s on 4 vCPUs (Intel Xeon).", "r²SCAN single point with independent-particle optics (10 atoms, 6×6×6 k-mesh, 1 k-point for the optics, 29 empty bands): 9 s on 4 vCPUs (Intel Xeon).", "Together these used 4.5 vCPU-minutes."]}}